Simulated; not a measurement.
{"formula": "Ga7AlP8", "space_group": "F-43m", "property": "spin–orbit splittings at the band edges", "method": {"name": "r²SCAN with spin–orbit coupling", "program": "dft", "known_error": "In our tests on 11 semiconductors with no atom heavier than tellurium, r²SCAN's split-off energies were typically 5% under the measured ones (in Carrier and Wei, arXiv:cond-mat/0403409), while its gaps are usually too narrow, and its spin splittings have had only one test against measurement (Sakano et al., arXiv:1205.3005)."}, "notes": ["The bands, and so the gap, were made self-consistent with spin–orbit coupling, with no atom moved.", "Coordinates of k are in the reciprocal axes of the conventional cell.", "The remaining notes are on the crystal's structure and ground state.", "The gap in r²SCAN is typically 20 to 30% too narrow, by our tests."], "structure": {"cell": {"a": 10.912}, "sites": [["Ga", "4a", 0, 0, 0], ["Ga", "24g", 0.0001, 0.25, 0.25], ["Al", "4b", 0.5, 0.5, 0.5], ["P", "16e", 0.375, 0.375, 0.375], ["P", "16e", 0.875, 0.875, 0.875]], "relaxed_in": "r²SCAN", "starting_structure": "an ordered model of a disordered alloy, made by putting other elements into a structure from the Materials Project or the Crystallography Open Database and relaxing it with the learned potential PET-OMat"}, "values": {"r²SCAN_gap_without_the_coupling_eV": 1.86, "r²SCAN_gap_with_the_coupling_eV": 1.83, "valence_top_at": "Γ", "conduction_bottom_at": "near k = (0.25, 0, 0)", "valence_split_off_energy_eV": 0.079, "valence_spin_splitting_meV": 0, "conduction_spin_splitting_meV": 0}, "ground_state": {"method": "r²SCAN", "program": "dft", "energy_above_hull_meV_per_atom": 2, "magnetic_order": "none"}, "notes_on_the_results": {"notes": ["Without the coupling, the valence edge at Γ is a threefold level. With it, the edge there is fourfold, counting spins, and a twofold level lies 79 meV lower, which is the split-off energy.", "Without the coupling, the conduction edge isn't a threefold level that lies clear of the other bands, so it gets no split-off energy.", "Spins at the valence edge: the band's two branches lie within 1 meV of each other. At Γ the level is fourfold, or nearly, so no one linear coefficient describes it.", "Spins at the conduction edge: the band's two branches lie within 1 meV of each other. The edge lies 0.144 Å⁻¹ from Γ, where time reversal makes them meet, and 49 meV lower than the band there. That is more than the splitting, so the edge has been moved by something else, and no linear coefficient describes it."]}, "run_times": {"this_property": ["r²SCAN+SOC single point with band energies (16 atoms, 3×3×3 k-mesh, with a search for the band edges over many further k-points): 27 s on 16 vCPUs (AMD EPYC)."]}}